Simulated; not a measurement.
{"formula": "Hf4MnN2", "space_group": "Cmcm", "property": "plasma frequency and Fermi velocity", "method": {"name": "r²SCAN", "program": "The DFT code and BoltzTraP2 26.3.1", "known_error": "In our tests on 28 metals, its plasma frequencies missed the measured ones by 13% in the median and were mostly too high, most of all in the magnets Fe and FeSn, at 1.7 and 2.6 times the measured."}, "notes": ["BoltzTraP2 interpolated the bands from 510 irreducible k-points. The sums over the Fermi surface are at 300 K, without spin–orbit coupling. The plasma frequency is Drude's, unscreened. All electrons are taken to have one mean free path λ, which isn't calculated. Correlations that make electrons heavier are left out.", "These are the figures of the magnetic order that is given, and can change much with that order.", "The remaining notes are on the crystal's structure and ground state.", "r²SCAN can give a metal moments that are too large, or that the real one lacks, and can choose the wrong order."], "values": {"plasma_frequency_eV": 2.55, "rms_fermi_velocity_1e5_m_per_s": 3.08, "resistivity_times_mean_free_path_1e-16_ohm_m2": 25.5, "lowest_plasma_frequency_eV": 1.32, "highest_plasma_frequency_eV": 3.86, "resistivity_times_mean_free_path_along_best_axis_1e-16_ohm_m2": 11.7, "resistivity_times_mean_free_path_along_worst_axis_1e-16_ohm_m2": 64.9}, "structure": {"cell": {"a": 3.259, "b": 11.016, "c": 11.483}, "sites": [["Hf", "4a", 0, 0, 0], ["Hf", "4c", 0, 0.4262, 0.25], ["Hf", "8f", 0, 0.268, 0.6119], ["Mn", "4c", 0, 0.1063, 0.25], ["N", "8f", 0, 0.3656, 0.0573]], "relaxed_in": "r²SCAN", "starting_structure": "a calculated one from the Alexandria database"}, "ground_state": {"method": "r²SCAN", "program": "dft", "energy_above_hull_meV_per_atom": 62, "magnetic_order": "antiferromagnetic"}, "notes_on_the_results": {"notes": ["The plasma frequency is 3.86 eV along a, 1.69 along b and 1.32 along c, with a root mean square of 2.55. On their own k-mesh, these sums have 0.39 states per eV and atom at the Fermi level.", "The resistivity times λ is 11.7 × 10⁻¹⁶ Ω m² along a, 59.3 along b and 64.9 along c, with a harmonic mean of 25.5."]}, "run_times": {"this_property": ["r²SCAN single point with band energies, 5 runs (14 atoms, 450 k-points, spin-polarised): from 49 s (bands at 90 k-points) to 4.4 min (bands at 320 k-points) on 16 vCPUs, summing to 9.1 min.", "BoltzTraP2, band interpolation and Boltzmann transport, 3 runs (14 atoms, 14 bands): from 4 s (90 irreducible k-points) to 5 s (510 irreducible k-points) on 4 vCPUs (Intel Xeon), summing to 13 s.", "Together these used 2.4 vCPU-hours."]}}